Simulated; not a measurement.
{"formula": "Cs2CrO4", "space_group": "Pnma", "property": "surface energy and band edges", "of": {"face": "(1 0 0)", "termination": "Cs, with O at 0.22 Å beneath it as cut"}, "method": {"name": "r²SCAN on a slab, with HSE06 for the band edges that are marked so", "program": "dft", "known_error": "In our tests on ten faces, ionisation energies were on average 0.4 eV off in HSE06 and 0.8 in r²SCAN, and up to 1.1 and 1.7 too low (MgO), and seven faces' affinities 0.3 and 0.4 eV off on average, and up to 0.9 and 1.2; the surface energy is untested."}, "notes": ["The band edges are the crystal's own, and leave out the face's states in the gap.", "The cut breaks 22.7 Cs–O (3.00 to 3.60 Å) bonds per nm², for the two new faces together.", "The slab is bare and stoichiometric. A learned potential (PET-OMat) chose its cut and starting positions, from which r²SCAN relaxed it, with its middle held. A reconstruction may have been missed.", "The remaining notes are on the crystal's structure and ground state.", "In a chromate or an alkali metal's vanadate, the gap in r²SCAN can be too wide, as four were by 15 to 23% in our tests."], "structure": {"cell": {"a": 8.452, "b": 6.295, "c": 11.216}, "sites": [["Cs", "4c", 0.0153, 0.25, 0.1949], ["Cs", "4c", 0.3315, 0.25, 0.9101], ["Cr", "4c", 0.2647, 0.25, 0.5799], ["O", "4c", 0.208, 0.25, 0.4393], ["O", "4c", 0.4583, 0.25, 0.5876], ["O", "8d", 0.1948, 0.0361, 0.6455]], "relaxed_in": "r²SCAN", "starting_structure": "a measured one from the Crystallography Open Database", "slab": {"atoms": 84, "thickness_A": 25.4, "surface_cell": {"a": 6.29, "b": 11.22, "gamma": 90.0}}}, "values": {"surface_energy_J_per_m2": 0.28, "ionisation_energy_eV": 5.74, "electron_affinity_eV": 2.25, "ionisation_energy_hse06_eV": 6.48, "electron_affinity_hse06_eV": 1.82, "gap_at_face_eV": 3.31, "filled_surface_states_above_valence_top_eV": 0.19, "tensile_surface_stress_averaged_over_directions_N_per_m": 0.1, "outer_atoms_move_out_from_slab_middle_A": {"Cs": -0.26}}, "ground_state": {"method": "r²SCAN", "program": "dft", "energy_above_hull_meV_per_atom": 0, "magnetic_order": "none"}, "notes_on_the_results": {"notes": ["Another cut of this face gives 0.3 J/m²."]}, "run_times": {"this_property": ["The learned potential PET-OMat, first guess at the structure, which DFT may not use (28 atoms): 10 s on 4 vCPUs (Intel Xeon).", "The learned potential PET-OMat, screening and relaxations of candidate slabs, 3 runs (at most 128 atoms): from 4.1 min (1 face) to 13 min (13 faces) on 16 vCPUs (AMD EPYC), summing to 23 min.", "r²SCAN relaxation in a fixed cell (28 atoms, 6 k-points, cell with vacuum, 6 steps): 12 s on 16 vCPUs (AMD EPYC).", "r²SCAN single point, 2 runs (28 atoms): 20 s (36 k-points) and 55 s (12 k-points, cell with vacuum) on 4 vCPUs (Intel Xeon 6975P-C).", "r²SCAN relaxation in a fixed cell, 9 runs (6 k-points, cell with vacuum): from 24 s (56 atoms, 5 steps) to 2.3 min (84 atoms, 6 steps) on 16 vCPUs, summing to 8.5 min.", "r²SCAN single point, 10 runs (cell with vacuum): from 19 s (56 atoms, 12 k-points) to 80 s (84 atoms, 8 k-points) on 16 vCPUs, summing to 6.3 min.", "r²SCAN single point, 6 runs: from 43 s (28 atoms, 32 k-points) to 77 s (56 atoms, 4 k-points, cell with vacuum) on 4 vCPUs (Intel Xeon), summing to 5.1 min.", "r²SCAN single point with band energies, 5 runs (cell with vacuum): from 45 s to 2.8 min (both of those: 84 atoms, 8 k-points, bands at 14 k-points) on 16 vCPUs, summing to 7.1 min.", "r²SCAN single point with band energies, 2 runs (28 atoms, bands at 1 k-point): 25 s (18 k-points) and 29 s (12 k-points) on 4 vCPUs (Intel Xeon).", "HSE06 single point with band energies (28 atoms, 12 k-points, bands at 4 k-points): 19 s on 16 vCPUs (AMD EPYC).", "HSE06 single point, 5 runs (cell with vacuum): from 21 s (28 atoms, 4 k-points) to 90 s (56 atoms, 4 k-points) on 16 vCPUs, summing to 4.0 min.", "Together these used 14 vCPU-hours.", "These runs were for 5 cuts of its faces together."]}}